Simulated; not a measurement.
{"formula": "CrTaO4", "space_group": "I4_1md", "property": "spontaneous polarisation and its reversal", "method": {"name": "r²SCAN+U (U = 1 eV on Cr), with a search for a non-polar structure from which the Berry phase could be followed, at 0 K", "program": "The DFT code, with our own scripts for that search", "known_error": "The error of these figures isn't known, since our tests against measurement counted no such run."}, "notes": ["The search went on to far references, which take a large shear, or a shift of over 1.2 Å for some atom or 0.56 Å as a root mean square.", "The values leave out spin–orbit coupling.", "The remaining notes are on the crystal's structure and ground state.", "In our tests on oxides, the gap in r²SCAN with a U missed measured ones by 0.5 eV on average, and was about as often too wide as too narrow.", "r²SCAN+U can choose the wrong magnetic order, or give one to a crystal that really has none."], "caution": "The crystal's structure or ground state is in some doubt; see the notes after the results.", "values": {"spontaneous_polarisation_μC_per_cm2": null, "switching_barrier_upper_bound_meV_per_atom": null, "polar_well_depth_upper_bound_meV_per_atom": null, "ideal_switching_field_upper_bound_MV_per_cm": null}, "structure": {"cell": {"a": 6.583, "c": 6.034}, "sites": [["Cr", "4a", 0, 0, 0], ["Ta", "4a", 0, 0, 0.4897], ["O", "8b", 0, 0.1958, 0.7503], ["O", "8b", 0, 0.1982, 0.2559]], "relaxed_in": "r²SCAN+U (U = 1 eV on Cr)", "starting_structure": "a calculated one from the Materials Project"}, "ground_state": {"method": "r²SCAN+U", "program": "dft", "energy_above_hull_meV_per_atom": 0, "magnetic_order": "antiferromagnetic"}, "notes_on_the_results": {"notes": ["No polarisation or barrier is given. The reference is a non-polar structure halfway to the reversed crystal, but the electrons' state and its Berry phase couldn't be followed smoothly to it. Each atom is taken straight to a nearby place of its kind in the reversed copy, so routes on which a group turns far, and most on which layers slide, aren't tried.", "Relaxed with its symmetry held, the reference has space group C2/m, and came out 286 meV per atom above the crystal.", "With its own axes and origin, it has a = 9.543 Å, b = 6.81 Å, c = 5.939 Å and beta = 128.35°, with Cr at 4i (0.0253, 0, 0.2774), Ta at 4i (0.3554, 0, 0.1067), O at 4i (0.1784, 0, 0.1577), O at 4i (0.182, 0, 0.7024) and O at 8j (0.0016, 0.2865, 0.2532).", "Another reference, in space group C2/m, lies 532 meV per atom above the crystal. It gives no polarisation, since it came out with no gap, or one under 0.15 eV, which in a magnet may be a failing of the calculation.", "The calculations for the lowest reference didn't settle, so no depth is given for the polar well.", "A far one, in space group P-1, lies 58.9 meV per atom above the crystal. It gives no polarisation, since the moments change on the way to it.", "The remaining notes are on the crystal's structure and ground state.", "Only estimates put some other structures of this formula higher, so one may still be lower. They rest partly on a stored DFT result in the DFT code's r²SCAN+U+rVV10, shifted by a fit to the scale of the DFT code's r²SCAN+U, and partly on a structure that a learned potential relaxed, and DFT didn't."]}, "run_times": {"this_property": ["r²SCAN+U relaxation, 7 runs (24 atoms, spin-polarised): from 11 s (40 k-points, 2 steps) to 53 s (405 k-points, 5 steps) on 16 vCPUs (AMD EPYC), summing to 3.1 min.", "r²SCAN+U single point, 3 runs (24 atoms, spin-polarised): from 17 s (120 k-points) to 35 s (405 k-points) on 16 vCPUs (AMD EPYC), summing to 72 s.", "r²SCAN+U single point with band energies, 5 runs (24 atoms, spin-polarised): from 20 s (120 k-points, bands at 24 k-points) to 57 s (168 k-points, bands at 146 k-points) on 16 vCPUs (AMD EPYC), summing to 2.9 min.", "r²SCAN+U single point with Berry-phase polarisation, 22 runs (24 atoms, 75 k-points, spin-polarised): 89 s to 3.0 min each on 16 vCPUs (AMD EPYC), summing to 47 min.", "Together these used 14 vCPU-hours."]}}